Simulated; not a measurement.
{"material": "NiSi₂ on ZnTe(110)", "family": "semiconductors under one contact", "design": {"semiconductor": "ZnTe", "face": "(110)", "contact": "NiSi2"}, "name": "NiSi₂ on ZnTe(110)", "semiconductor": "ZnTe", "semiconductor_face": "(110)", "contact": "NiSi2", "contact_structure": "fluorite type", "contact_space_group": "Fm-3m", "spin": "none, so any magnetic order is left out", "terminating_element": null, "segregated_element": null, "method": "Periodic cells of alternating semiconductor and contact, each with two interfaces and its own orientation of the contact, which takes the strain. The learned potential PET-MAD chose each cell's endings and arrangement. Our DFT code then relaxed all but the semiconductor's middle in r²SCAN (PAW, 480 eV). A barrier joins r²SCAN's Fermi level to the bulk's HSE06 band edges through the electrostatic potential in that middle, with spin–orbit coupling in the valence edge. It and the interface energy are means of the cell's two interfaces. The interface energy is against the bulk semiconductor and the strained contact, whose strain energy is the learned potential's, at the chemical potentials given, which are in the middle of any range that is left free, and against the pure element for any added atoms. That with no reservoir has each cell at the potentials that favour it least, of those that the two crystals allow. A relaxation has settled once its forces are under 0.12 eV/Å and the next step promises under 0.03 eV, or once they are under 0.35 eV/Å and two steps have gained under 0.03 eV.", "check_against_measurements": {"summary": "The calculated electron barriers were compared with 84 published values, for cleanly laid metals and a few silicides on 16 semiconductors, and their difference between two semiconductors under one contact was 0.42 eV off (root mean square), or 0.38 eV without two partly finished cases. Diamond, SiC, GaN and ZnO were then set aside, as their barriers had been 0.6 to 1.2 eV off in separate checks of changing the contact, and on the other eleven it was 0.30 eV off, against 0.58 eV for predicting none, with barriers that were 0.16 eV too low on average, and nearly 0.4 eV on ZnS, ZnTe and CdTe. The difference between two contacts on one III–V crystal was worse than predicting none, and so was that between two nitrides or other such compounds on Si or Ge. On Ge, counting a later comparison, six of the seven contacts that were calculated under 0.35 eV measure 0.49 to 0.60. The ordered alloys, InAs, GaSb, AlSb, AlP, BP, BAs, BeTe, CdSe, the polar faces of CdS, compound contacts on any of these but Si and Ge, hole barriers, interface energies and the effect of changing the face are unchecked.", "properties": {"electron barrier": {"bar": "missed, with an error in a change of 0.42 eV, against a bar of 0.40 and 1.50 for predicting no change, once two partly finished cases are counted", "least_change_taken_as_resolved": "0.45 eV"}}, "failed": {"a barrier's change between two contacts on one III–V crystal": "an error in a change of 0.22 eV, against a bar of 0.40 and 0.17 for predicting no change", "a barrier's change between two nitrides or other such compounds on Si or Ge": "an error in a change of 0.36 eV, against a bar of 0.40 and 0.26 for predicting no change"}}, "notes": ["with one cell, the barrier is that of the arrangement found, and another search could give a different one", "every interface is clean and at 0 K; the search lets the outer 3 to 4 Å of each crystal mix, which for a reactive metal can take up most or all of the contact, as that may be only 11 Å thick", "the search is short and can miss the lowest arrangement, and the barriers have no image lowering or band bending", "the k-mesh is shifted to leave out the zone's centre, so states at a band's very edge aren't sampled; a negative barrier means that the Fermi level lies in the band, and its size is rough", "VASP supplied the band edges' small steps from the k-mesh to the true extrema, and the spin–orbit shift"], "electron_barrier_eV": 1.36, "hole_barrier_eV": 0.6, "hse06_band_gap_eV": 1.96, "interface_energy_J_per_m2": 1.14, "interface_energy_with_no_reservoir_J_per_m2": 1.25, "values_are": "means over the cells", "cells_without_a_result": 0, "barrier_standard_error_eV": 0.2, "barrier_standard_error_is": "from the difference between a cell's two interfaces", "chemical_potentials_against_the_elements_eV": {"Zn": -0.57, "Te": -0.57, "Ni": -0.53, "Si": -0.26}, "cells": [{"contact_face": "(110)", "contact_strains_percent": [-1.7, -1.7], "area_angstrom2": 79.3, "formula": "Ni28Si54Te36Zn35", "electron_barrier_eV": 1.36, "hole_barrier_eV": 0.6, "interface_energy_J_per_m2": 1.14, "rough_electron_barriers_at_the_semiconductors_upper_and_lower_faces_from_the_field_in_its_middle_eV": [1.16, 1.56], "k_mesh": [4, 4, 1], "largest_force_eV_per_angstrom": 0.057, "relaxation_settled": true, "thickest_mixed_layer_angstrom": 0.0, "contact_atoms": 82, "contact_atoms_over_3.6_angstrom_from_the_semiconductors": 60, "structure_from_the_learned_potential": {"lattice_angstrom": [[4.324, 6.115, 0.0], [-8.647, 6.115, 0.0], [0.258, 3.021, 39.58]], "species": ["Ni", "Ni", "Ni", "Ni", "Si", "Si", "Si", "Si", "Si", "Si", "Si", "Si", "Ni", "Si", "Si", "Ni", "Si", "Si", "Ni", "Si", "Si", "Ni", "Si", "Te", "Zn", "Zn", "Te", "Te", "Te", "Zn", "Te", "Te", "Zn", "Zn", "Zn", "Zn", "Te", "Te", "Zn", "Te", "Te", "Te", "Te", "Zn", "Zn", "Zn", "Te", "Te", "Te", "Zn", "Zn", "Zn", "Te", "Te", "Te", "Zn", "Zn", "Zn", "Te", "Te", "Te", "Zn", "Zn", "Zn", "Te", "Te", "Te", "Zn", "Zn", "Zn", "Te", "Te", "Te", "Zn", "Zn", "Zn", "Te", "Zn", "Te", "Zn", "Te", "Zn", "Zn", "Zn", "Zn", "Te", "Te", "Te", "Te", "Te", "Te", "Zn", "Zn", "Zn", "Si", "Si", "Ni", "Si", "Ni", "Si", "Si", "Ni", "Si", "Ni", "Si", "Si", "Si", "Si", "Si", "Si", "Si", "Si", "Si", "Ni", "Ni", "Ni", "Ni", "Si", "Si", "Si", "Si", "Si", "Si", "Si", "Si", "Ni", "Ni", "Ni", "Ni", "Si", "Si", "Si", "Si", "Si", "Si", "Si", "Si", "Ni", "Ni", "Ni", "Ni", "Si", "Si", "Si", "Si", "Si", "Si", "Si", "Si", "Ni", "Ni", "Ni", "Ni"], "cartesian_positions_angstrom": [[-2.482, 5.032, -16.02], [-4.646, 11.132, -15.91], [-6.838, 8.116, -15.91], [-0.369, 8.119, -15.932], [-0.326, 5.803, -15.896], [1.826, 4.269, -15.844], [-4.662, 4.322, -15.853], [-2.48, 2.745, -15.842], [-2.518, 7.326, -15.818], [-0.33, 1.223, -15.778], [-6.773, 5.825, -15.761], [-4.642, 8.793, -15.696], [0.71, 5.07, -14.038], [2.932, 5.744, -13.974], [0.731, 7.367, -13.96], [-1.439, 2.042, -13.958], [-3.493, 5.691, -13.959], [-3.551, 10.416, -13.911], [-5.662, 5.004, -13.957], [0.807, 2.761, -13.904], [-1.466, 4.36, -13.933], [-3.405, 8.063, -13.901], [-1.17, 8.887, -13.717], [-6.48, 7.549, -12.088], [-4.243, 11.993, -11.875], [-0.051, 5.99, -11.889], [-2.268, 7.542, -11.637], [-2.037, 1.532, -11.491], [-4.356, 4.784, -9.895], [-6.519, 9.029, -9.812], [-4.339, 10.58, -9.694], [0.045, 4.57, -9.691], [-2.039, 9.281, -9.598], [-2.261, 3.311, -9.556], [-4.33, 6.06, -7.616], [-4.339, 12.22, -7.578], [-6.496, 7.617, -7.58], [-2.158, 1.557, -7.562], [0.024, 6.139, -7.538], [-2.154, 7.624, -7.543], [-4.324, 4.586, -5.405], [-4.324, 10.701, -5.405], [0.0, 4.586, -5.405], [-2.162, 9.172, -5.405], [-6.486, 9.172, -5.405], [-2.162, 3.057, -5.405], [-2.162, 7.643, -3.243], [-6.486, 7.643, -3.243], [-2.162, 1.529, -3.243], [-4.324, 6.115, -3.243], [-8.647, 6.115, -3.243], [0.0, 6.115, -3.243], [-4.324, 4.586, -1.081], [-4.324, 10.701, -1.081], [0.0, 4.586, -1.081], [-2.162, 9.172, -1.081], [-6.486, 9.172, -1.081], [-2.162, 3.057, -1.081], [-2.162, 7.643, 1.081], [-6.486, 7.643, 1.081], [-2.162, 1.529, 1.081], [-4.324, 6.115, 1.081], [-8.647, 6.115, 1.081], [0.0, 6.115, 1.081], [-4.324, 4.586, 3.243], [-4.324, 10.701, 3.243], [0.0, 4.586, 3.243], [-2.162, 9.172, 3.243], [-6.486, 9.172, 3.243], [-2.162, 3.057, 3.243], [-2.162, 7.643, 5.405], [-6.486, 7.643, 5.405], [-2.162, 1.529, 5.405], [-4.324, 6.115, 5.405], [-8.647, 6.115, 5.405], [0.0, 6.115, 5.405], [-0.002, 4.546, 7.533], [-6.458, 9.19, 7.543], [-4.307, 10.723, 7.572], [-2.181, 3.043, 7.567], [-4.339, 4.571, 7.574], [-2.168, 9.152, 7.578], [0.031, 0.153, 9.633], [0.002, 6.081, 9.657], [-4.372, 6.095, 9.72], [2.112, 7.638, 9.754], [-6.443, 7.705, 9.743], [-2.159, 7.551, 9.722], [-4.122, 10.69, 11.618], [-0.058, 4.405, 11.71], [-4.388, 4.588, 11.911], [-2.03, 8.892, 11.963], [-2.336, 2.853, 12.051], [-6.437, 9.006, 12.072], [1.246, 5.761, 14.064], [-7.717, 7.395, 14.067], [-0.924, 5.024, 14.065], [-1.129, 7.374, 14.017], [-3.394, 11.186, 14.094], [-5.464, 5.79, 14.076], [-5.542, 10.378, 14.154], [1.112, 7.969, 14.157], [-3.324, 8.777, 14.118], [-5.545, 8.092, 14.188], [-1.102, 2.652, 14.217], [-2.227, 5.715, 15.825], [-0.026, 8.846, 15.902], [-2.251, 10.368, 15.923], [-0.074, 4.266, 15.998], [-4.375, 11.88, 16.018], [-4.41, 7.298, 16.002], [2.081, 7.308, 16.056], [-6.55, 8.809, 16.077], [-4.424, 5.026, 16.037], [-2.237, 8.057, 16.044], [2.095, 4.995, 16.19], [-0.063, 1.941, 16.18], [-3.292, 8.811, 17.931], [1.001, 5.776, 17.996], [-5.453, 5.758, 17.939], [-1.157, 2.715, 17.988], [-3.336, 4.256, 17.896], [-7.625, 7.291, 18.003], [-1.161, 7.305, 17.887], [-5.464, 10.351, 18.006], [-1.167, 5.01, 17.934], [-5.463, 8.057, 17.997], [0.997, 8.072, 17.966], [-3.298, 11.107, 17.952], [-2.221, 5.756, 19.852], [-6.548, 8.824, 19.898], [-0.064, 8.826, 19.85], [-4.381, 11.87, 19.892], [2.082, 7.307, 19.873], [-2.241, 10.36, 19.875], [-0.088, 4.249, 19.874], [-4.398, 7.3, 19.882], [-0.067, 1.942, 19.894], [-4.393, 5.004, 19.87], [2.087, 5.007, 19.899], [-2.227, 8.055, 19.842], [-1.134, 2.696, 21.806], [-5.48, 5.771, 21.782], [1.018, 5.768, 21.806], [-3.315, 8.823, 21.756], [-5.49, 10.363, 21.839], [-1.144, 7.293, 21.742], [-7.64, 7.298, 21.836], [-3.324, 4.252, 21.788], [-3.321, 11.118, 21.804], [1.016, 8.07, 21.76], [-5.483, 8.067, 21.784], [-1.151, 4.992, 21.8]]}, "structure_relaxed_in_r2scan": {"lattice_angstrom": [[4.324, 6.115, 0.0], [-8.647, 6.115, 0.0], [0.265, 3.023, 39.594]], "species": ["Ni", "Ni", "Ni", "Ni", "Si", "Si", "Si", "Si", "Si", "Si", "Si", "Si", "Ni", "Si", "Si", "Ni", "Si", "Si", "Ni", "Si", "Si", "Ni", "Si", "Te", "Zn", "Zn", "Te", "Te", "Te", "Zn", "Te", "Te", "Zn", "Zn", "Zn", "Zn", "Te", "Te", "Zn", "Te", "Te", "Te", "Te", "Zn", "Zn", "Zn", "Te", "Te", "Te", "Zn", "Zn", "Zn", "Te", "Te", "Te", "Zn", "Zn", "Zn", "Te", "Te", "Te", "Zn", "Zn", "Zn", "Te", "Te", "Te", "Zn", "Zn", "Zn", "Te", "Te", "Te", "Zn", "Zn", "Zn", "Te", "Zn", "Te", "Zn", "Te", "Zn", "Zn", "Zn", "Zn", "Te", "Te", "Te", "Te", "Te", "Te", "Zn", "Zn", "Zn", "Si", "Si", "Ni", "Si", "Ni", "Si", "Si", "Ni", "Si", "Ni", "Si", "Si", "Si", "Si", "Si", "Si", "Si", "Si", "Si", "Ni", "Ni", "Ni", "Ni", "Si", "Si", "Si", "Si", "Si", "Si", "Si", "Si", "Ni", "Ni", "Ni", "Ni", "Si", "Si", "Si", "Si", "Si", "Si", "Si", "Si", "Ni", "Ni", "Ni", "Ni", "Si", "Si", "Si", "Si", "Si", "Si", "Si", "Si", "Ni", "Ni", "Ni", "Ni"], "cartesian_positions_angstrom": [[-2.46, 5.025, -16.051], [-4.651, 11.13, -15.927], [-6.822, 8.106, -15.896], [-0.383, 8.115, -15.949], [-0.318, 5.799, -15.913], [1.825, 4.26, -15.845], [-4.642, 4.316, -15.88], [-2.484, 2.74, -15.85], [-2.526, 7.311, -15.822], [-0.314, 1.21, -15.774], [-6.785, 5.811, -15.788], [-4.64, 8.8, -15.709], [0.708, 5.085, -14.048], [2.908, 5.757, -14.001], [0.727, 7.372, -13.973], [-1.449, 2.016, -13.978], [-3.476, 5.666, -13.988], [-3.572, 10.406, -13.908], [-5.666, 4.967, -14.004], [0.765, 2.778, -13.913], [-1.462, 4.331, -13.952], [-3.43, 8.038, -13.907], [-1.163, 8.865, -13.721], [-6.534, 7.611, -12.074], [-4.251, 12.0, -11.858], [-0.016, 5.988, -11.88], [-2.243, 7.581, -11.661], [-2.026, 1.531, -11.489], [-4.342, 4.799, -9.896], [-6.53, 9.051, -9.796], [-4.336, 10.583, -9.67], [0.044, 4.592, -9.668], [-2.027, 9.3, -9.597], [-2.251, 3.316, -9.552], [-4.326, 6.065, -7.618], [-4.339, 12.226, -7.581], [-6.493, 7.617, -7.573], [-2.155, 1.564, -7.55], [0.025, 6.156, -7.533], [-2.153, 7.634, -7.544], [-4.324, 4.586, -5.405], [-4.324, 10.701, -5.405], [0.0, 4.586, -5.405], [-2.162, 9.172, -5.405], [-6.486, 9.172, -5.405], [-2.162, 3.057, -5.405], [-2.162, 7.643, -3.243], [-6.486, 7.643, -3.243], [-2.162, 1.529, -3.243], [-4.324, 6.115, -3.243], [-8.647, 6.115, -3.243], [0.0, 6.115, -3.243], [-4.324, 4.586, -1.081], [-4.324, 10.701, -1.081], [0.0, 4.586, -1.081], [-2.162, 9.172, -1.081], [-6.486, 9.172, -1.081], [-2.162, 3.057, -1.081], [-2.162, 7.643, 1.081], [-6.486, 7.643, 1.081], [-2.162, 1.529, 1.081], [-4.324, 6.115, 1.081], [-8.647, 6.115, 1.081], [0.0, 6.115, 1.081], [-4.324, 4.586, 3.243], [-4.324, 10.701, 3.243], [0.0, 4.586, 3.243], [-2.162, 9.172, 3.243], [-6.486, 9.172, 3.243], [-2.162, 3.057, 3.243], [-2.162, 7.643, 5.405], [-6.486, 7.643, 5.405], [-2.162, 1.529, 5.405], [-4.324, 6.115, 5.405], [-8.647, 6.115, 5.405], [0.0, 6.115, 5.405], [-0.001, 4.561, 7.528], [-6.455, 9.21, 7.535], [-4.312, 10.748, 7.572], [-2.18, 3.051, 7.576], [-4.342, 4.575, 7.571], [-2.18, 9.166, 7.576], [0.018, 0.19, 9.642], [0.001, 6.106, 9.65], [-4.387, 6.112, 9.71], [2.098, 7.686, 9.782], [-6.445, 7.734, 9.724], [-2.174, 7.564, 9.7], [-4.129, 10.719, 11.617], [-0.052, 4.434, 11.677], [-4.451, 4.624, 11.921], [-2.076, 8.876, 11.967], [-2.354, 2.949, 12.087], [-6.424, 9.043, 12.053], [1.234, 5.713, 14.104], [-7.72, 7.358, 14.071], [-0.948, 4.972, 14.048], [-1.14, 7.347, 13.975], [-3.406, 11.172, 14.104], [-5.494, 5.799, 14.077], [-5.543, 10.375, 14.153], [1.112, 7.925, 14.176], [-3.366, 8.795, 14.131], [-5.566, 8.102, 14.195], [-1.074, 2.579, 14.207], [-2.219, 5.73, 15.821], [-0.034, 8.829, 15.901], [-2.236, 10.354, 15.898], [-0.079, 4.242, 15.982], [-4.38, 11.879, 16.014], [-4.41, 7.293, 15.992], [2.102, 7.284, 16.062], [-6.542, 8.794, 16.099], [-4.413, 5.022, 16.021], [-2.239, 8.057, 16.029], [2.098, 4.973, 16.208], [-0.046, 1.937, 16.204], [-3.283, 8.797, 17.919], [1.0, 5.767, 18.004], [-5.434, 5.739, 17.933], [-1.163, 2.71, 17.99], [-3.332, 4.243, 17.881], [-7.612, 7.28, 18.011], [-1.161, 7.298, 17.873], [-5.461, 10.323, 18.008], [-1.162, 5.004, 17.93], [-5.445, 8.029, 18.014], [0.994, 8.061, 17.967], [-3.287, 11.097, 17.949], [-2.216, 5.748, 19.849], [-6.546, 8.815, 19.9], [-0.059, 8.813, 19.852], [-4.379, 11.865, 19.893], [2.089, 7.289, 19.869], [-2.226, 10.345, 19.877], [-0.082, 4.236, 19.869], [-4.385, 7.276, 19.891], [-0.062, 1.935, 19.893], [-4.377, 4.983, 19.874], [2.093, 4.993, 19.905], [-2.218, 8.043, 19.832], [-1.128, 2.683, 21.811], [-5.481, 5.762, 21.779], [1.034, 5.751, 21.826], [-3.311, 8.813, 21.75], [-5.485, 10.352, 21.85], [-1.132, 7.281, 21.736], [-7.639, 7.29, 21.836], [-3.321, 4.23, 21.806], [-3.317, 11.109, 21.798], [1.03, 8.045, 21.752], [-5.483, 8.057, 21.778], [-1.14, 4.98, 21.797]]}}], "notes_on_the_results": {"notes": ["the search could add or remove atoms at the chemical potentials given, as if from a reservoir, and the interface energy includes what that gained; had the two crystals been their only source, with pure elements left over, the same cells would give 1.25 J/m², or less if those elements reacted in turn", "the calculated gap is 0.2 to 0.4 eV narrower than the measured one"]}, "run_times": ["structure search with the learned potential PET-MAD (153 atoms): 1,025 s on 16 vCPUs (AMD EPYC).", "r²SCAN relaxation in our DFT code (153 atoms): 246 s on 16 vCPUs (AMD EPYC).", "r²SCAN single point in our DFT code (153 atoms): 1,811 s on 16 vCPUs (AMD EPYC)."]}